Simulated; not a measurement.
{"molecule": "IrCp(CO)(SMe2)", "what": "How carbonyl(cyclopentadienyl)(dimethyl sulfide)iridium ionises, takes up an electron and breaks into ions, in the gas", "formula": "C8H11IrOS", "ligands": {"Cp": "cyclopentadienyl", "CO": "carbonyl", "SMe2": "dimethyl sulfide"}, "about": "Each species is calculated as one molecule in vacuum, in its lowest form found. Molecules are chosen to fill series, and some have never been made.", "series": ["The ions of MCp(CO)(SMe2), in the gas", "The ions of IrCp(CO)L (L neutral), in the gas", "Ions by the loss of Cp from MCp(CO)(SMe2), in the gas", "Ions by the loss of Cp from IrCp(CO)L (L neutral), in the gas", "Ions by the loss of CO from MCp(CO)(SMe2), in the gas", "Ions by the loss of CO from IrCp(CO)L (L neutral), in the gas", "Ions by the loss of SMe2 from MCp(CO)(SMe2), in the gas", "Ions by the loss of L from IrCp(CO)L (L neutral), in the gas"], "method": {"program": "PySCF 2.15.1, with density fitting. Our own code converges most of its orbitals, by direct minimisation, moves the atoms, and does some of its sums in a faster order.", "structures": "Relaxed in ωB97X-D3(BJ) and def2-TZVP (def2-SVP on C and H past 12 atoms), with core potentials beyond Kr, and with diffuse s and p functions for an anion. Differences of its forces gave the harmonic vibrations. Hirshfeld's charges and spins rest on spherical, spin-restricted Hartree–Fock atoms in their ground configurations, with fractional fillings.", "search": "A neutral's shapes, conformers and spins were searched with the learned potential OrbMol-v2, and then with DFT. Each ion was relaxed in its likely spins, first in def2-SVP, from the neutral's structure, from forms that the potential proposed and, with up to 8 atoms, from stretched and bent ones. It's the lowest form that any start reached, even if its bonds changed. Other isomers weren't searched for, and may lie lower. For IrCp(CO)(SMe2)⁻, a low form with other bonds that the search had passed over was then tried in ωB97M-V. DFT then also relaxed IrCp(CO)(SMe2)⁻, Ir(CO)(SMe2)⁻ and IrCp(SMe2)⁻ from the potential's forms with an S–C bond of the dimethyl sulfide broken. No neutral had such a start, so an affinity to one of those forms includes the energy of its change of bonds. Whatever its spin, such a further form is given only if, with the shared terms, it's over 0.05 eV below the first in ωB97M-V, and below it in another functional too.", "energies": "Differences of single points on those structures, with all electrons and scalar relativity (X2C), in x2c-TZVPPall with diffuse s, p and d functions (on H, x2c-TZVPall with a diffuse s). Each electronic state is the lowest found in ωB97X-D3(BJ), and the other methods start from it. Open shells are unrestricted, and so is a singlet where that was found to lower it. The main method is ωB97M-V, whose VV10 term is added after convergence, and B2GP-PLYP is a double hybrid. Each species has the spin that is lowest in ωB97M-V, unless all three other functionals put another lower. PBE0, and r²SCAN more so, tend to spread a hole or an extra electron too widely, which makes such ions too stable. An anion counts only if it holds its electron, in ωB97M-V and at its own structure, since the energy of one that doesn't depends on the basis.", "shared_terms": "Every method's value includes the same spin–orbit shift, from two-component X2C with Boettger's screening, in a split-valence basis, with 30% exact and 70% non-collinear Slater exchange, whose spin part is scaled where a transition metal's spin would otherwise change. In tests that scaling itself lowered a state by up to 0.14 eV (2% of an ionisation energy), and which states had it isn't recorded. The shift can also miss much of a degenerate level's lowering, which matters most in small radicals of heavy metals. Adiabatic values and thresholds are for 0 K, with the same unscaled zero-point energies. Vertical ones have none. An affinity is positive where the anion lies below the neutral.", "neutrals_whose_search_was_refined_in_PBE0-D3(BJ)_in_dft": ["IrCp(CO)(SMe2)", "Cp", "IrCp(SMe2)", "CO", "IrCp(CO)", "Me2S"]}, "checks_against_measurements": ["On 24 measured vertical ionisation energies of transition metals' compounds (d⁰ and d¹⁰ halides and oxides, metallocenes and two carbonyls), ωB97M-V is off by a mean of 0.22 eV (2.3%), which passes the limit of 5% that was set beforehand, as do its trends. It had no case like this one, so this counts as unchecked.", "On 23 measured adiabatic ionisation energies of transition metals' compounds (small oxides, carbonyls, Cp compounds and three monofluorides), ωB97M-V is off by a mean of 0.22 eV (2.9%), which passes the limit of 5% that was set beforehand, as do its trends. It had no case like this one, so this counts as unchecked.", "On 36 measured adiabatic electron affinities of transition metals' compounds (mostly oxides and carbonyls, with only two halides), ωB97M-V is off by a mean of 0.20 eV (9.8%), which passes the limit of 12% that was set beforehand, as do its trends. It had no case like this one, so this counts as unchecked.", "On 14 measured vertical detachment energies (two thirds of them of metal halides' closed-shell anions), ωB97M-V is off by a mean of 0.13 eV (2.7%), but that is too few to judge. It gave no value for 1 more. Its mean signed error is -2.0%, and its largest is 0.22 eV. Its differences between related molecules are 17% off, and 5 of the 5 that are clearly not zero have the right sign. The other methods' mean errors are PBE0-D3(BJ) 11.1% on 14, r²SCAN-D4 15.0% on 14, B2GP-PLYP-D3(BJ) 5.4% on 14, CCSD(T) 1.2% on 14.", "On 16 measured thresholds of dissociative ionisation (of halomethanes, three hydrides and three carbonyls), ωB97M-V is off by a mean of 0.25 eV (2.1%), which passes the limit of 3% that was set beforehand, as do its trends. It had no case like this one, so this counts as unchecked.", "Vertical affinities and the other thresholds have no check of their own."], "check_of_the_search": "120 of these molecules, of up to 25 atoms, were drawn at random and calculated again from other starts, with twice the search. Of 63 main-group ones, 59 kept their ionisation energies and adiabatic affinity within 0.05 eV (about 0.5% of an ionisation energy), and in 1 a value changed by over 0.2 eV or only one search found the ion. Of 57 with a transition metal, 54 kept their ionisation energies and adiabatic affinity within 0.05 eV (about 0.5% of an ionisation energy), and in none a value changed by over 0.2 eV or only one search found the ion.", "check_in_a_second_code": "Psi4 1.11 repeated ωB97M-V's single points for 56 small molecules drawn at random, from its own first guess and with no search for the electronic state. Of 99 adiabatic ionisation energies and affinities, 88 agree within 0.02 eV (about 0.2% of an ionisation energy, or 1% of an affinity), and 9 differ by over 0.1 eV. In 8 of those Psi4's total energies are the higher, as they would be if it stopped in a higher state. The median difference is 0.3 meV. ", "doubts": ["Some of these results are doubtful; see the notes after them."], "ionisation": {"vertical_ionisation_energy": {"eV": {"ωB97M-V": 6.57, "PBE0-D3(BJ)": 6.52, "r²SCAN-D4": 6.5, "B2GP-PLYP-D3(BJ)": 6.65}, "agreement": "They agree on its sign, and span 0.15 eV (2% of ωB97M-V's).", "of_which_eV": {"spin–orbit": -0.04}}, "adiabatic_ionisation_energy": {"eV": {"ωB97M-V": 6.27, "PBE0-D3(BJ)": 6.29, "r²SCAN-D4": 6.33, "B2GP-PLYP-D3(BJ)": 6.45}, "agreement": "They agree on its sign, and span 0.18 eV (3% of ωB97M-V's).", "of_which_eV": {"zero-point": 0.01, "spin–orbit": -0.04}}, "the_ion's_relaxation_from_the_neutral's_structure_in_ωB97M-V_eV": -0.32, "the_orbital_that_is_emptied_in_ωB97M-V": {"percent_on": {"C 2p": 47, "Ir 5d": 38, "O 2p": 8, "beyond the free atoms' filled and partly filled shells": 4}, "rms_radius_Å": 2.1, "without_that_electron_it_is_a": "doublet"}}, "attachment": {"adiabatic_electron_affinity": {"the_ion_is": "rearranged", "eV": {"ωB97M-V": 0.74, "PBE0-D3(BJ)": 0.7, "r²SCAN-D4": 0.76, "B2GP-PLYP-D3(BJ)": 0.41}, "agreement": "They agree on its sign, and span 0.35 eV (47% of ωB97M-V's).", "of_which_eV": {"zero-point": 0.09, "spin–orbit": 0.04}}, "anion's_vertical_detachment_energy": {"the_ion_is": "rearranged", "eV": {"ωB97M-V": 1.75, "PBE0-D3(BJ)": 1.66, "r²SCAN-D4": 1.63, "B2GP-PLYP-D3(BJ)": 1.57}, "agreement": "They agree on its sign, and span 0.18 eV (10% of ωB97M-V's).", "of_which_eV": {"spin–orbit": -0.05}}, "the_extra_electron's_orbital_in_the_relaxed_anion_in_ωB97M-V": {"percent_on": {"Ir 5d": 48, "C 2p": 31, "S 3p": 15}, "rms_radius_Å": 2.1, "without_that_electron_it_is_a": "singlet"}, "notes": ["At the neutral's structure, IrCp(CO)(SMe2)⁻ isn't bound in these calculations, so no vertical affinity is given.", "IrCp(CO)(SMe2)⁻ has 1 stretched or broken C–S bond (3.10 Å) and 1 new C–C contact at a bonding distance (1.53 Å).", "A spectrum is unlikely to show the adiabatic value, since that form is so unlike the neutral, and a barrier may lie between them.", "In ωB97M-V a doublet form of IrCp(CO)(SMe2)⁻ with its dimethyl sulfide whole, in loosely held pieces, lies 0.90 eV higher at 0 K, and gives an affinity of -0.16 eV. In the search's def2-SVP, the lowest form with the neutral's bonds is a doublet 1.4 eV above the lowest of all, and may not be a minimum.", "With its dipole of 2.8 D in ωB97M-V, the neutral may hold an electron very weakly at its own structure, farther out than these bases reach."]}, "breaking": {"a_threshold_is": "The least energy that an electron has to bring, for two parts at rest in their lowest forms. An ion can appear later than that, since no barrier or rate of breaking is calculated, and attachment happens only at the molecule's resonances, which aren't calculated either. A negative threshold means that the step gives out energy. To break a bond into neutrals or an ion pair, an electron usually has to excite the molecule first, which can take several eV more than the energy given. Only the breaks that are listed were calculated, and another, such as one within a ligand or the loss of H2 or HX, may need less.", "breaks": [{"parts": [{"species": "Ir(CO)(SMe2)", "name": "carbonyl(dimethyl sulfide)iridium", "spins": {"Ir(CO)(SMe2)": "doublet", "Ir(CO)(SMe2)⁺": "singlet", "Ir(CO)(SMe2)⁻": "singlet"}, "in_ωB97M-V_eV": {"adiabatic ionisation energy": 7.45, "adiabatic electron affinity, to Ir(CO)(SMe2)⁻ (rearranged)": 2.52}, "notes": ["Ir(CO)(SMe2)⁻ has 1 stretched or broken C–S bond (3.74 Å) and 1 new Ir–C contact at a bonding distance (2.04 Å).", "In ωB97M-V a singlet form of Ir(CO)(SMe2)⁻ with its dimethyl sulfide whole lies 2.08 eV higher at 0 K, and gives an affinity of 0.43 eV."]}, {"species": "Cp", "name": "cyclopentadienyl radical", "spins": {"Cp": "doublet", "Cp⁺": "triplet", "Cp⁻": "singlet"}, "in_ωB97M-V_eV": {"adiabatic ionisation energy": 8.32, "adiabatic electron affinity": 1.78}}], "thresholds": [{"bond dissociation energy at 0 K": "IrCp(CO)(SMe2) → Ir(CO)(SMe2) + Cp", "eV": {"ωB97M-V": 3.52, "PBE0-D3(BJ)": 3.57, "r²SCAN-D4": 3.51, "B2GP-PLYP-D3(BJ)": 3.82}, "agreement": "They agree on its sign, and span 0.31 eV (9% of ωB97M-V's).", "of_which_eV": {"zero-point": -0.2, "spin–orbit": -0.23}}, {"dissociative ionisation": "e⁻ + IrCp(CO)(SMe2) → Ir(CO)(SMe2)⁺ + Cp + 2 e⁻", "eV": {"ωB97M-V": 10.96, "PBE0-D3(BJ)": 10.88, "r²SCAN-D4": 10.79, "B2GP-PLYP-D3(BJ)": 11.23}, "agreement": "They agree on its sign, and span 0.44 eV (4% of ωB97M-V's).", "of_which_eV": {"zero-point": -0.18, "spin–orbit": 0.05}, "dissociation_energy_of_IrCp(CO)(SMe2)⁺_into_these_in_ωB97M-V_eV": 4.7}, {"dissociative ionisation": "e⁻ + IrCp(CO)(SMe2) → Ir(CO)(SMe2) + Cp⁺ + 2 e⁻", "eV": {"ωB97M-V": 11.83, "PBE0-D3(BJ)": 11.82, "r²SCAN-D4": 11.7, "B2GP-PLYP-D3(BJ)": 12.0}, "agreement": "They agree on its sign, and span 0.30 eV (3% of ωB97M-V's).", "of_which_eV": {"zero-point": -0.12, "spin–orbit": -0.23}, "dissociation_energy_of_IrCp(CO)(SMe2)⁺_into_these_in_ωB97M-V_eV": 5.57}, {"dissociative attachment": "e⁻ + IrCp(CO)(SMe2) → Ir(CO)(SMe2)⁻ (rearranged) + Cp", "eV": {"ωB97M-V": 1.0, "PBE0-D3(BJ)": 0.94, "r²SCAN-D4": 0.66, "B2GP-PLYP-D3(BJ)": 1.0}, "agreement": "They agree on its sign, and span 0.34 eV (34% of ωB97M-V's).", "of_which_eV": {"zero-point": -0.29, "spin–orbit": 0.05}, "dissociation_energy_of_IrCp(CO)(SMe2)⁻_into_these_in_ωB97M-V_eV": 1.74}, {"dissociative attachment": "e⁻ + IrCp(CO)(SMe2) → Ir(CO)(SMe2) + Cp⁻", "eV": {"ωB97M-V": 1.73, "PBE0-D3(BJ)": 1.84, "r²SCAN-D4": 1.82, "B2GP-PLYP-D3(BJ)": 1.98}, "agreement": "They agree on its sign, and span 0.25 eV (14% of ωB97M-V's).", "of_which_eV": {"zero-point": -0.2, "spin–orbit": -0.23}, "dissociation_energy_of_IrCp(CO)(SMe2)⁻_into_these_in_ωB97M-V_eV": 2.48}, {"ion pair": "e⁻ + IrCp(CO)(SMe2) → Ir(CO)(SMe2)⁺ + Cp⁻ + e⁻", "eV": {"ωB97M-V": 9.18, "PBE0-D3(BJ)": 9.15, "r²SCAN-D4": 9.1, "B2GP-PLYP-D3(BJ)": 9.39}, "agreement": "They agree on its sign, and span 0.29 eV (3% of ωB97M-V's).", "of_which_eV": {"zero-point": -0.17, "spin–orbit": 0.05}}]}, {"parts": [{"species": "IrCp(SMe2)", "name": "(cyclopentadienyl)(dimethyl sulfide)iridium", "spins": {"IrCp(SMe2)": "singlet", "IrCp(SMe2)⁺": "doublet", "IrCp(SMe2)⁻": "doublet"}, "in_ωB97M-V_eV": {"adiabatic ionisation energy": 5.77, "adiabatic electron affinity, to IrCp(SMe2)⁻ (rearranged)": 2.76}, "notes": ["IrCp(SMe2)⁻ has 1 stretched or broken C–S bond (2.98 Å) and 1 new Ir–C contact at a bonding distance (2.09 Å).", "In ωB97M-V a doublet form of IrCp(SMe2)⁻ with its dimethyl sulfide whole lies 2.13 eV higher at 0 K, and gives an affinity of 0.63 eV."]}, {"species": "CO", "name": "carbon monoxide", "spins": {"CO": "singlet", "CO⁺": "doublet"}, "in_ωB97M-V_eV": {"adiabatic ionisation energy": 14.21}, "notes": ["No form of CO⁻ was found that holds its electron and lies less than 1 eV above CO, in ωB97X-D3(BJ) and without zero-point energy."]}], "thresholds": [{"bond dissociation energy at 0 K": "IrCp(CO)(SMe2) → IrCp(SMe2) + CO", "eV": {"ωB97M-V": 2.86, "PBE0-D3(BJ)": 3.12, "r²SCAN-D4": 3.18, "B2GP-PLYP-D3(BJ)": 3.12}, "agreement": "They agree on its sign, and span 0.32 eV (11% of ωB97M-V's).", "of_which_eV": {"zero-point": -0.13, "spin–orbit": -0.02}}, {"dissociative ionisation": "e⁻ + IrCp(CO)(SMe2) → IrCp(SMe2)⁺ + CO + 2 e⁻", "eV": {"ωB97M-V": 8.62, "PBE0-D3(BJ)": 8.93, "r²SCAN-D4": 9.08, "B2GP-PLYP-D3(BJ)": 9.07}, "agreement": "They agree on its sign, and span 0.46 eV (5% of ωB97M-V's).", "of_which_eV": {"zero-point": -0.11, "spin–orbit": -0.07}, "dissociation_energy_of_IrCp(CO)(SMe2)⁺_into_these_in_ωB97M-V_eV": 2.36}, {"dissociative ionisation": "e⁻ + IrCp(CO)(SMe2) → IrCp(SMe2) + CO⁺ + 2 e⁻", "eV": {"ωB97M-V": 17.07, "PBE0-D3(BJ)": 17.1, "r²SCAN-D4": 17.02, "B2GP-PLYP-D3(BJ)": 17.15}, "agreement": "They agree on its sign, and span 0.13 eV (1% of ωB97M-V's).", "of_which_eV": {"zero-point": -0.13, "spin–orbit": -0.02}, "dissociation_energy_of_IrCp(CO)(SMe2)⁺_into_these_in_ωB97M-V_eV": 10.8}, {"dissociative attachment": "e⁻ + IrCp(CO)(SMe2) → IrCp(SMe2)⁻ (rearranged) + CO", "eV": {"ωB97M-V": 0.1, "PBE0-D3(BJ)": 0.54, "r²SCAN-D4": 0.56, "B2GP-PLYP-D3(BJ)": 0.56}, "agreement": "They agree on its sign, and span 0.46 eV (460% of ωB97M-V's).", "of_which_eV": {"zero-point": -0.26, "spin–orbit": -0.02}, "dissociation_energy_of_IrCp(CO)(SMe2)⁻_into_these_in_ωB97M-V_eV": 0.84}, {"ion pair": "e⁻ + IrCp(CO)(SMe2) → IrCp(SMe2)⁻ (rearranged) + CO⁺ + e⁻", "eV": {"ωB97M-V": 14.31, "PBE0-D3(BJ)": 14.52, "r²SCAN-D4": 14.39, "B2GP-PLYP-D3(BJ)": 14.58}, "agreement": "They agree on its sign, and span 0.27 eV (2% of ωB97M-V's).", "of_which_eV": {"zero-point": -0.25, "spin–orbit": -0.02}}]}, {"parts": [{"species": "IrCp(CO)", "name": "carbonyl(cyclopentadienyl)iridium", "spins": {"IrCp(CO)": "triplet", "IrCp(CO)⁺": "doublet", "IrCp(CO)⁻": "doublet"}, "in_ωB97M-V_eV": {"adiabatic ionisation energy": 6.87, "adiabatic electron affinity": 1.53}}, {"species": "Me2S", "name": "dimethyl sulfide", "spins": {"Me2S": "singlet", "Me2S⁺": "doublet"}, "in_ωB97M-V_eV": {"adiabatic ionisation energy": 8.57}, "notes": ["No form of Me2S⁻ was found that holds its electron and lies less than 1 eV above Me2S, in ωB97X-D3(BJ) and without zero-point energy."]}], "thresholds": [{"bond dissociation energy at 0 K": "IrCp(CO)(SMe2) → IrCp(CO) + Me2S", "eV": {"ωB97M-V": 2.11, "PBE0-D3(BJ)": 2.21, "r²SCAN-D4": 2.15, "B2GP-PLYP-D3(BJ)": 2.49}, "agreement": "They agree on its sign, and span 0.38 eV (18% of ωB97M-V's).", "of_which_eV": {"zero-point": -0.09, "spin–orbit": -0.06}}, {"dissociative ionisation": "e⁻ + IrCp(CO)(SMe2) → IrCp(CO)⁺ + Me2S + 2 e⁻", "eV": {"ωB97M-V": 8.98, "PBE0-D3(BJ)": 9.14, "r²SCAN-D4": 9.23, "B2GP-PLYP-D3(BJ)": 9.38}, "agreement": "They agree on its sign, and span 0.40 eV (4% of ωB97M-V's).", "of_which_eV": {"zero-point": -0.07, "spin–orbit": -0.06}, "dissociation_energy_of_IrCp(CO)(SMe2)⁺_into_these_in_ωB97M-V_eV": 2.71}, {"dissociative ionisation": "e⁻ + IrCp(CO)(SMe2) → IrCp(CO) + Me2S⁺ + 2 e⁻", "eV": {"ωB97M-V": 10.67, "PBE0-D3(BJ)": 10.65, "r²SCAN-D4": 10.53, "B2GP-PLYP-D3(BJ)": 11.01}, "agreement": "They agree on its sign, and span 0.48 eV (4% of ωB97M-V's).", "of_which_eV": {"zero-point": -0.13, "spin–orbit": -0.06}, "dissociation_energy_of_IrCp(CO)(SMe2)⁺_into_these_in_ωB97M-V_eV": 4.41}, {"dissociative attachment": "e⁻ + IrCp(CO)(SMe2) → IrCp(CO)⁻ + Me2S", "eV": {"ωB97M-V": 0.57, "PBE0-D3(BJ)": 0.64, "r²SCAN-D4": 0.54, "B2GP-PLYP-D3(BJ)": 0.68}, "agreement": "They agree on its sign, and span 0.14 eV (25% of ωB97M-V's).", "of_which_eV": {"zero-point": -0.15, "spin–orbit": -0.03}, "dissociation_energy_of_IrCp(CO)(SMe2)⁻_into_these_in_ωB97M-V_eV": 1.31}, {"ion pair": "e⁻ + IrCp(CO)(SMe2) → IrCp(CO)⁻ + Me2S⁺ + e⁻", "eV": {"ωB97M-V": 9.14, "PBE0-D3(BJ)": 9.08, "r²SCAN-D4": 8.92, "B2GP-PLYP-D3(BJ)": 9.2}, "agreement": "They agree on its sign, and span 0.28 eV (3% of ωB97M-V's).", "of_which_eV": {"zero-point": -0.19, "spin–orbit": -0.03}}]}], "notes": ["In ωB97M-V the lowest dissociative ionisation here is e⁻ + IrCp(CO)(SMe2) → IrCp(SMe2)⁺ + CO + 2 e⁻, at 8.62 eV. It's the lowest in the other methods too.", "In ωB97M-V the lowest dissociative attachment here is e⁻ + IrCp(CO)(SMe2) → IrCp(SMe2)⁻ (rearranged) + CO, at 0.10 eV. Another is lower in r²SCAN-D4.", "Of the thresholds given, the lowest whose ion keeps its own bonds is e⁻ + IrCp(CO)(SMe2) → IrCp(CO)⁻ + Me2S, at 0.57 eV."]}, "structures": [{"species": "IrCp(CO)(SMe2)", "spin": "singlet", "in_ωB97X-D3(BJ)": {"parts": [{"part": "Ir", "count": 1, "Hirshfeld_charge_e": -0.04}, {"part": "Cp", "count": 1, "distances_Å": {"Ir–C": [2.198, 2.281, 2.282, 2.29, 2.291]}, "Hirshfeld_charge_e": -0.04}, {"part": "CO", "count": 1, "distances_Å": {"Ir–C": 1.823}, "Hirshfeld_charge_e": -0.16}, {"part": "SMe2", "count": 1, "distances_Å": {"Ir–S": 2.262}, "Hirshfeld_charge_e": 0.23}], "angles_degrees": {"C–Ir–Cp": [141], "C–Ir–S": [90], "Cp–Ir–S": [129]}, "zero_point_energy_eV": 4.694, "atoms_Å": "Ir 0.000 0.000 0.000; C -1.754 0.632 1.330; C -1.784 1.432 0.129; C -0.596 2.201 0.073; C 0.208 1.824 1.208; C -0.548 0.905 2.022; H -2.541 -0.046 1.658; H -2.598 1.456 -0.595; H -0.327 2.924 -0.695; H 1.175 2.253 1.470; H -0.238 0.483 2.976; C 1.678 -0.567 -0.431; O 2.725 -0.972 -0.734; C -0.209 -3.301 -0.527; S -0.895 -1.749 -1.121; C -0.271 -1.813 -2.805; H -0.499 -3.394 0.527; H -0.625 -4.137 -1.108; H 0.887 -3.286 -0.601; H -0.686 -2.691 -3.321; H -0.602 -0.893 -3.302; H 0.827 -1.848 -2.804"}}, {"species": "IrCp(CO)(SMe2)⁺", "spin": "doublet", "⟨S²⟩_in_ωB97M-V": 0.76, "starts_relaxed": {"by the learned potential": 32, "by DFT": 3}, "in_ωB97X-D3(BJ)": {"parts": [{"part": "Ir", "count": 1, "Hirshfeld_charge_e": 0.14, "Hirshfeld_spin": 0.55}, {"part": "Cp", "count": 1, "distances_Å": {"Ir–C": [2.199, 2.204, 2.216, 2.24, 2.247]}, "Hirshfeld_charge_e": 0.34, "Hirshfeld_spin": 0.27}, {"part": "CO", "count": 1, "distances_Å": {"Ir–C": 1.898}, "Hirshfeld_charge_e": 0.08, "Hirshfeld_spin": 0.1}, {"part": "SMe2", "count": 1, "distances_Å": {"Ir–S": 2.316}, "Hirshfeld_charge_e": 0.44, "Hirshfeld_spin": 0.08}], "angles_degrees": {"C–Ir–Cp": [131], "C–Ir–S": [95], "Cp–Ir–S": [134]}, "zero_point_energy_eV": 4.707, "atoms_Å": "Ir 0.000 0.000 0.000; C -0.647 -0.048 2.144; C -1.541 0.783 1.386; C -0.804 1.904 0.883; C 0.563 1.719 1.251; C 0.658 0.516 2.039; H -0.910 -0.958 2.684; H -2.616 0.637 1.279; H -1.204 2.721 0.283; H 1.386 2.393 1.012; H 1.566 0.120 2.494; C 1.630 -0.331 -0.914; O 2.636 -0.502 -1.415; C -2.338 -2.370 -0.277; S -1.259 -1.407 -1.342; C -0.237 -2.705 -2.045; H -3.028 -1.673 0.214; H -2.913 -3.062 -0.907; H -1.753 -2.920 0.471; H -0.889 -3.386 -2.608; H 0.468 -2.230 -2.740; H 0.306 -3.246 -1.259"}}, {"species": "IrCp(CO)(SMe2)⁻", "spin": "doublet", "⟨S²⟩_in_ωB97M-V": 0.76, "starts_relaxed": {"by the learned potential": 28, "by DFT": 6}, "in_ωB97X-D3(BJ)": {"parts": [{"part": "Ir", "count": 1, "Hirshfeld_charge_e": 0.05, "Hirshfeld_spin": 0.62}, {"part": "Cp", "count": 1, "distances_Å": {"Ir–C": [2.211, 2.212, 2.307, 2.309, 2.344]}, "Hirshfeld_charge_e": -0.31, "Hirshfeld_spin": 0.19}, {"part": "CO", "count": 1, "distances_Å": {"Ir–C": 2.009}, "Hirshfeld_charge_e": -0.35, "Hirshfeld_spin": 0.04}, {"part": "SMe2", "count": 1, "distances_Å": {"Ir–S": 2.278}, "Hirshfeld_charge_e": -0.4, "Hirshfeld_spin": 0.15}], "angles_degrees": {"C–Ir–Cp": [127], "C–Ir–S": [93], "Cp–Ir–S": [140]}, "zero_point_energy_eV": 4.602, "atoms_Å": "Ir 0.000 0.000 0.000; C -1.489 1.533 0.567; C -1.775 1.076 -0.764; C -0.701 1.496 -1.614; C 0.255 2.186 -0.807; C -0.240 2.232 0.534; H -2.122 1.373 1.439; H -2.661 0.518 -1.065; H -0.614 1.295 -2.682; H 1.199 2.605 -1.153; H 0.260 2.690 1.387; C -0.921 -1.611 0.770; O -2.122 -1.585 1.064; C -0.192 -2.935 1.022; S 2.018 -1.054 -0.078; C 3.167 0.170 -0.761; H -0.890 -3.681 1.436; H 0.248 -3.303 0.081; H 0.647 -2.771 1.715; H 4.174 -0.275 -0.832; H 2.853 0.488 -1.768; H 3.224 1.062 -0.118"}}], "notes_on_the_results": {"doubts": ["ωB97M-V lies 0.44 eV outside the other functionals' range for e⁻ + IrCp(CO)(SMe2) → IrCp(SMe2)⁻ (rearranged) + CO (and over 0.3 eV for 1 more threshold), so the main value is unsure. In smaller compounds of transition metals where it did so, CCSD(T) usually lay towards the others.", "The triplet of Ir(CO)(SMe2)⁺ lies too close to its singlet to be sure of its spin.", "The triplet of IrCp(SMe2) lies too close to its singlet to be sure of its spin.", "The singlet of IrCp(CO) lies too close to its triplet to be sure of its spin."]}, "run_times": ["ωB97X-D3(BJ) relaxations of a neutral species, with its vibrations, and its single points in four functionals and with spin–orbit coupling, and its ions at that structure, its Hartree–Fock orbitals and its dipole in small fields, in PySCF, 2 runs (20 to 22 atoms): 1,469 to 2,346 s each on 16 vCPUs (AMD EPYC).", "search over the ions' shapes, conformers and spins, with the learned potential OrbMol-v2, 6 runs (9 to 22 atoms): 28 to 286 s each on 4 vCPUs (AMD EPYC).", "ωB97X-D3(BJ) relaxations of a cation, with its vibrations, and its single points in four functionals and with spin–orbit coupling, in PySCF, 2 runs (20 to 22 atoms): 1,368 to 1,483 s each on 16 vCPUs (AMD EPYC).", "ωB97X-D3(BJ) relaxations of an anion, with its vibrations, and its single points in four functionals and with spin–orbit coupling, in PySCF, 2 runs (20 to 22 atoms): 1,959 to 4,128 s each on 16 vCPUs (AMD EPYC).", "ωB97X-D3(BJ) relaxations of an anion, with a single point in ωB97M-V, in PySCF (22 atoms): 527 s on 8 vCPUs (Intel Xeon).", "ωB97X-D3(BJ) relaxations of an anion, with its vibrations, and its single points in four functionals and with spin–orbit coupling, in PySCF, 4 runs (12 to 22 atoms): 979 to 2,535 s each on 8 vCPUs (AMD EPYC, Intel Xeon).", "search over shapes, conformers and spins, with the learned potential OrbMol-v2 (12 atoms): 23 s on 4 vCPUs (AMD EPYC).", "ωB97X-D3(BJ) relaxations of a neutral species, with its vibrations, and its single points in four functionals and with spin–orbit coupling, and its ions at that structure, its Hartree–Fock orbitals and its dipole in small fields, in PySCF, 2 runs (12 to 13 atoms): 1,998 to 2,103 s each on 8 vCPUs (AMD EPYC).", "ωB97X-D3(BJ) relaxations of a cation, with its vibrations, and its single points in four functionals and with spin–orbit coupling, in PySCF, 2 runs (12 to 13 atoms): 935 to 1,396 s each on 8 vCPUs (AMD EPYC).", "ωB97X-D3(BJ) relaxations of an anion, with its vibrations, and its single points in four functionals and with spin–orbit coupling, in PySCF, 2 runs (10 to 12 atoms): 441 to 2,406 s each on 4 vCPUs (AMD EPYC, Intel Xeon).", "ωB97X-D3(BJ) relaxations of a neutral species, with its vibrations, and its single points in four functionals and with spin–orbit coupling, and its ions at that structure, its Hartree–Fock orbitals and its dipole in small fields, in PySCF, 3 runs (2 to 10 atoms): 21 to 519 s each on 4 vCPUs (AMD EPYC).", "ωB97X-D3(BJ) relaxations of a cation, with its vibrations, and its single points in four functionals and with spin–orbit coupling, in PySCF, 3 runs (2 to 10 atoms): 26 to 537 s each on 4 vCPUs (AMD EPYC).", "ωB97X-D3(BJ) relaxations of an anion, in PySCF, 2 runs (2 to 9 atoms): 14 to 109 s each on 4 vCPUs (AMD EPYC)."]}